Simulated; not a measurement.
{"formula": "Tl4YAc3S8", "space_group": "R-3m", "property": "Bader charges", "method": {"name": "r²SCAN+rVV10, with Bader's analysis of the density", "program": "our DFT code", "known_error": "In our tests on over 100 crystals, our DFT code's and VASP's mean charges of an element differed by 0.01 e in the median, and by about 0.3 e at most, in perchlorates, where our DFT code's match a calculation with all the electrons."}, "notes": ["A Bader charge is not an oxidation state: in a salt it's usually smaller, and in an alloy it also counts how the atoms share the space.", "Our own script averages the atoms' charges, and gives any maximum of the density on a bond between two like atoms of a non-metal or metalloid to those atoms.", "The values leave out spin–orbit coupling.", "The remaining notes are on the crystal's structure and ground state.", "The gap in r²SCAN+rVV10 is typically 20 to 30% too narrow, by our tests.", "With spin–orbit coupling a gap in r²SCAN+rVV10 is usually too narrow, so it needn't be nearer the real one than the gap without."], "values": {"mean_charges_e": {"Tl": 0.59, "Y": 2.04, "Ac": 2.05, "S": -1.32}, "mean_basin_volumes_Å3": {"Tl": 31.9, "Y": 15.3, "Ac": 24.7, "S": 32.1}}, "structure": {"cell": {"a": 8.612, "c": 22.105}, "sites": [["Tl", "3a", 0, 0, 0], ["Tl", "9e", 0.5, 0, 0], ["Y", "3b", 0, 0, 0.5], ["Ac", "9d", 0.5, 0, 0.5], ["S", "6c", 0, 0, 0.2392], ["S", "18h", 0.1575, 0.8425, 0.5694]], "relaxed_in": "r²SCAN+rVV10", "starting_structure": "a calculated one from the Alexandria database"}, "ground_state": {"method": "r²SCAN+rVV10", "program": "our DFT code", "energy_above_hull_meV_per_atom": 54, "magnetic_order": "none"}, "run_times": {"this_property": ["Our DFT code, r²SCAN+rVV10 single point with Bader charges (16 atoms, 108 k-points): 21 s on 16 vCPUs (Intel Xeon)."]}}